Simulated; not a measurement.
{"molecule": "LaCp2(SH)", "what": "How bis(cyclopentadienyl)(sulfanyl)lanthanum ionises, takes up an electron and breaks into ions, in the gas", "formula": "C10H11LaS", "ligands": {"Cp": "cyclopentadienyl", "SH": "sulfanyl"}, "about": "Each species is calculated as one molecule in vacuum, in its lowest form found. Molecules are chosen to fill series, and some have never been made.", "series": ["The ions of MCp2(SH), in the gas", "The ions of LaCp2X, in the gas", "The ions of LaCp₃₋ₙ(SH)ₙ, in the gas", "Ions by the loss of Cp from MCp2(SH), in the gas", "Ions by the loss of Cp from LaCp2X, in the gas", "Ions by the loss of SH from MCp2(SH), in the gas", "Ions by the loss of X from LaCp2X, in the gas"], "method": {"program": "PySCF 2.15.1, with density fitting. Our own code converges most of its orbitals, by direct minimisation, moves the atoms, and does some of its sums in a faster order.", "structures": "Relaxed in ωB97X-D3(BJ) and def2-TZVP (def2-SVP on C and H past 12 atoms), with core potentials beyond Kr, and with diffuse s and p functions for an anion. Differences of its forces gave the harmonic vibrations. Hirshfeld's charges and spins rest on spherical, spin-restricted Hartree–Fock atoms in their ground configurations, with fractional fillings.", "search": "A neutral's shapes, conformers and spins were searched with the learned potential OrbMol-v2, and then with DFT. Each ion was relaxed in its likely spins, first in def2-SVP, from the neutral's structure, from forms that the potential proposed and, with up to 8 atoms, from stretched and bent ones. It's the lowest form that any start reached, even if its bonds changed. Other isomers weren't searched for, and may lie lower.", "energies": "Differences of single points on those structures, with all electrons and scalar relativity (X2C), in x2c-TZVPPall with diffuse s, p and d functions (on H, x2c-TZVPall with a diffuse s). Each electronic state is the lowest found in ωB97X-D3(BJ), and the other methods start from it. Open shells are unrestricted, and so is a singlet where that was found to lower it. The main method is ωB97M-V, whose VV10 term is added after convergence, and B2GP-PLYP is a double hybrid. Each species has the spin that is lowest in ωB97M-V, unless all three other functionals put another lower. PBE0, and r²SCAN more so, tend to spread a hole or an extra electron too widely, which makes such ions too stable. An anion counts only if it holds its electron, in ωB97M-V and at its own structure, since the energy of one that doesn't depends on the basis.", "shared_terms": "Every method's value includes the same spin–orbit shift, from two-component X2C with Boettger's screening, in a split-valence basis, with 30% exact and 70% non-collinear Slater exchange, whose spin part is scaled where a transition metal's spin would otherwise change. In tests that scaling itself lowered a state by up to 0.14 eV (2% of an ionisation energy), and which states had it isn't recorded. The shift can also miss much of a degenerate level's lowering, which matters most in small radicals of heavy metals. Adiabatic values and thresholds are for 0 K, with the same unscaled zero-point energies. Vertical ones have none. An affinity is positive where the anion lies below the neutral.", "neutrals_whose_search_was_refined_in_PBE0-D3(BJ)_in_dft": ["LaCp2(SH)", "Cp", "LaCp2", "SH"]}, "checks_against_measurements": ["On 24 measured vertical ionisation energies of transition metals' compounds (d⁰ and d¹⁰ halides and oxides, metallocenes and two carbonyls), ωB97M-V is off by a mean of 0.22 eV (2.3%), which passes the limit of 5% that was set beforehand, as do its trends. It had no case like this one, so this counts as unchecked.", "On 23 measured adiabatic ionisation energies of transition metals' compounds (small oxides, carbonyls, Cp compounds and three monofluorides), ωB97M-V is off by a mean of 0.22 eV (2.9%), which passes the limit of 5% that was set beforehand, as do its trends. It had no case like this one, so this counts as unchecked.", "On 36 measured adiabatic electron affinities of transition metals' compounds (mostly oxides and carbonyls, with only two halides), ωB97M-V is off by a mean of 0.20 eV (9.8%), which passes the limit of 12% that was set beforehand, as do its trends. It had no case like this one, so this counts as unchecked.", "On 14 measured vertical detachment energies (two thirds of them of metal halides' closed-shell anions), ωB97M-V is off by a mean of 0.13 eV (2.7%), but that is too few to judge. It gave no value for 1 more. Its mean signed error is -2.0%, and its largest is 0.22 eV. Its differences between related molecules are 17% off, and 5 of the 5 that are clearly not zero have the right sign. The other methods' mean errors are PBE0-D3(BJ) 11.1% on 14, r²SCAN-D4 15.0% on 14, B2GP-PLYP-D3(BJ) 5.4% on 14, CCSD(T) 1.2% on 14.", "On 16 measured thresholds of dissociative ionisation (of halomethanes, three hydrides and three carbonyls), ωB97M-V is off by a mean of 0.25 eV (2.1%), which passes the limit of 3% that was set beforehand, as do its trends. It had no case like this one, so this counts as unchecked.", "Vertical affinities and the other thresholds have no check of their own."], "check_of_the_search": "120 of these molecules, of up to 25 atoms, were drawn at random and calculated again from other starts, with twice the search. Of 63 main-group ones, 59 kept their ionisation energies and adiabatic affinity within 0.05 eV (about 0.5% of an ionisation energy), and in 1 a value changed by over 0.2 eV or only one search found the ion. Of 57 with a transition metal, 54 kept their ionisation energies and adiabatic affinity within 0.05 eV (about 0.5% of an ionisation energy), and in none a value changed by over 0.2 eV or only one search found the ion.", "check_in_a_second_code": "Psi4 1.11 repeated ωB97M-V's single points for 56 small molecules drawn at random, from its own first guess and with no search for the electronic state. Of 99 adiabatic ionisation energies and affinities, 88 agree within 0.02 eV (about 0.2% of an ionisation energy, or 1% of an affinity), and 9 differ by over 0.1 eV. In 8 of those Psi4's total energies are the higher, as they would be if it stopped in a higher state. The median difference is 0.3 meV. ", "doubts": ["Some of these results are doubtful; see the notes after them."], "ionisation": {"vertical_ionisation_energy": {"eV": {"ωB97M-V": 8.49, "PBE0-D3(BJ)": 8.0, "r²SCAN-D4": 7.76, "B2GP-PLYP-D3(BJ)": 8.39}, "agreement": "They agree on its sign, and span 0.73 eV (9% of ωB97M-V's).", "of_which_eV": {"spin–orbit": -0.01}}, "adiabatic_ionisation_energy": {"eV": {"ωB97M-V": 7.81, "PBE0-D3(BJ)": 7.55, "r²SCAN-D4": 7.5, "B2GP-PLYP-D3(BJ)": 7.68}, "agreement": "They agree on its sign, and span 0.31 eV (4% of ωB97M-V's).", "of_which_eV": {"zero-point": 0.03, "spin–orbit": 0.0}}, "the_ion's_relaxation_from_the_neutral's_structure_in_ωB97M-V_eV": -0.72, "the_orbital_that_is_emptied_in_ωB97M-V": {"percent_on": {"S 3p": 85, "La 5d": 7, "C 2p": 6}, "rms_radius_Å": 1.7, "without_that_electron_it_is_a": "doublet"}}, "attachment": {"vertical_electron_affinity": {"eV": {"ωB97M-V": 0.37, "PBE0-D3(BJ)": 0.51, "r²SCAN-D4": 0.58, "B2GP-PLYP-D3(BJ)": 0.48}, "agreement": "They agree on its sign, and span 0.21 eV (57% of ωB97M-V's).", "of_which_eV": {"spin–orbit": 0.0}}, "adiabatic_electron_affinity": {"eV": {"ωB97M-V": 0.51, "PBE0-D3(BJ)": 0.63, "r²SCAN-D4": 0.71, "B2GP-PLYP-D3(BJ)": 0.6}, "agreement": "They agree on its sign, and span 0.20 eV (39% of ωB97M-V's).", "of_which_eV": {"zero-point": 0.04, "spin–orbit": -0.01}}, "anion's_vertical_detachment_energy": {"eV": {"ωB97M-V": 0.52, "PBE0-D3(BJ)": 0.65, "r²SCAN-D4": 0.71, "B2GP-PLYP-D3(BJ)": 0.62}, "agreement": "They agree on its sign, and span 0.19 eV (37% of ωB97M-V's).", "of_which_eV": {"spin–orbit": 0.0}}, "the_ion's_relaxation_from_the_neutral's_structure_in_ωB97M-V_eV": -0.11, "the_extra_electron's_orbital_in_the_relaxed_anion_in_ωB97M-V": {"percent_on": {"La 5d": 48, "La 6s": 27, "C 2p": 8, "beyond the free atoms' filled and partly filled shells": 16}, "rms_radius_Å": 2.7, "without_that_electron_it_is_a": "singlet"}}, "breaking": {"a_threshold_is": "The least energy that an electron has to bring, for two parts at rest in their lowest forms. An ion can appear later than that, since no barrier or rate of breaking is calculated, and attachment happens only at the molecule's resonances, which aren't calculated either. A negative threshold means that the step gives out energy. To break a bond into neutrals or an ion pair, an electron usually has to excite the molecule first, which can take several eV more than the energy given. Only the breaks that are listed were calculated, and another, such as one within a ligand or the loss of H2 or HX, may need less.", "breaks": [{"parts": [{"species": "LaCp(SH)", "name": "(cyclopentadienyl)(sulfanyl)lanthanum", "spins": {"LaCp(SH)": "doublet", "LaCp(SH)⁺": "singlet", "LaCp(SH)⁻": "singlet"}, "in_ωB97M-V_eV": {"adiabatic ionisation energy": 4.94, "adiabatic electron affinity": 0.8}}, {"species": "Cp", "name": "cyclopentadienyl radical", "spins": {"Cp": "doublet", "Cp⁺": "triplet", "Cp⁻": "singlet"}, "in_ωB97M-V_eV": {"adiabatic ionisation energy": 8.32, "adiabatic electron affinity": 1.78}}], "thresholds": [{"bond dissociation energy at 0 K": "LaCp2(SH) → LaCp(SH) + Cp", "eV": {"ωB97M-V": 4.57, "PBE0-D3(BJ)": 4.32, "r²SCAN-D4": 4.19, "B2GP-PLYP-D3(BJ)": 4.65}, "agreement": "They agree on its sign, and span 0.46 eV (10% of ωB97M-V's).", "of_which_eV": {"zero-point": -0.15, "spin–orbit": 0.02}}, {"dissociative ionisation": "e⁻ + LaCp2(SH) → LaCp(SH)⁺ + Cp + 2 e⁻", "eV": {"ωB97M-V": 9.51, "PBE0-D3(BJ)": 9.33, "r²SCAN-D4": 9.24, "B2GP-PLYP-D3(BJ)": 9.65}, "agreement": "They agree on its sign, and span 0.41 eV (4% of ωB97M-V's).", "of_which_eV": {"zero-point": -0.12, "spin–orbit": 0.01}, "dissociation_energy_of_LaCp2(SH)⁺_into_these_in_ωB97M-V_eV": 1.7}, {"dissociative ionisation": "e⁻ + LaCp2(SH) → LaCp(SH) + Cp⁺ + 2 e⁻", "eV": {"ωB97M-V": 12.89, "PBE0-D3(BJ)": 12.57, "r²SCAN-D4": 12.38, "B2GP-PLYP-D3(BJ)": 12.84}, "agreement": "They agree on its sign, and span 0.51 eV (4% of ωB97M-V's).", "of_which_eV": {"zero-point": -0.07, "spin–orbit": 0.02}, "dissociation_energy_of_LaCp2(SH)⁺_into_these_in_ωB97M-V_eV": 5.08}, {"dissociative attachment": "e⁻ + LaCp2(SH) → LaCp(SH)⁻ + Cp", "eV": {"ωB97M-V": 3.77, "PBE0-D3(BJ)": 3.53, "r²SCAN-D4": 3.37, "B2GP-PLYP-D3(BJ)": 3.84}, "agreement": "They agree on its sign, and span 0.47 eV (12% of ωB97M-V's).", "of_which_eV": {"zero-point": -0.18, "spin–orbit": -0.02}, "dissociation_energy_of_LaCp2(SH)⁻_into_these_in_ωB97M-V_eV": 4.28}, {"dissociative attachment": "e⁻ + LaCp2(SH) → LaCp(SH) + Cp⁻", "eV": {"ωB97M-V": 2.79, "PBE0-D3(BJ)": 2.59, "r²SCAN-D4": 2.5, "B2GP-PLYP-D3(BJ)": 2.81}, "agreement": "They agree on its sign, and span 0.31 eV (11% of ωB97M-V's).", "of_which_eV": {"zero-point": -0.15, "spin–orbit": 0.02}, "dissociation_energy_of_LaCp2(SH)⁻_into_these_in_ωB97M-V_eV": 3.29}, {"ion pair": "e⁻ + LaCp2(SH) → LaCp(SH)⁺ + Cp⁻ + e⁻", "eV": {"ωB97M-V": 7.73, "PBE0-D3(BJ)": 7.59, "r²SCAN-D4": 7.55, "B2GP-PLYP-D3(BJ)": 7.82}, "agreement": "They agree on its sign, and span 0.27 eV (3% of ωB97M-V's).", "of_which_eV": {"zero-point": -0.12, "spin–orbit": 0.01}}]}, {"parts": [{"species": "LaCp2", "name": "bis(cyclopentadienyl)lanthanum", "spins": {"LaCp2": "doublet", "LaCp2⁺": "singlet", "LaCp2⁻": "singlet"}, "in_ωB97M-V_eV": {"adiabatic ionisation energy": 4.52, "adiabatic electron affinity": 0.39}}, {"species": "SH", "name": "sulfanyl radical", "spins": {"SH": "doublet", "SH⁺": "triplet", "SH⁻": "singlet"}, "in_ωB97M-V_eV": {"adiabatic ionisation energy": 10.39, "adiabatic electron affinity": 2.27}}], "thresholds": [{"bond dissociation energy at 0 K": "LaCp2(SH) → LaCp2 + SH", "eV": {"ωB97M-V": 4.15, "PBE0-D3(BJ)": 3.97, "r²SCAN-D4": 3.91, "B2GP-PLYP-D3(BJ)": 4.11}, "agreement": "They agree on its sign, and span 0.24 eV (6% of ωB97M-V's).", "of_which_eV": {"zero-point": -0.08, "spin–orbit": -0.02}}, {"dissociative ionisation": "e⁻ + LaCp2(SH) → LaCp2⁺ + SH + 2 e⁻", "eV": {"ωB97M-V": 8.67, "PBE0-D3(BJ)": 8.59, "r²SCAN-D4": 8.63, "B2GP-PLYP-D3(BJ)": 8.71}, "agreement": "They agree on its sign, and span 0.12 eV (1% of ωB97M-V's).", "of_which_eV": {"zero-point": -0.04, "spin–orbit": -0.01}, "dissociation_energy_of_LaCp2(SH)⁺_into_these_in_ωB97M-V_eV": 0.86}, {"dissociative ionisation": "e⁻ + LaCp2(SH) → LaCp2 + SH⁺ + 2 e⁻", "eV": {"ωB97M-V": 14.53, "PBE0-D3(BJ)": 14.33, "r²SCAN-D4": 14.28, "B2GP-PLYP-D3(BJ)": 14.4}, "agreement": "They agree on its sign, and span 0.25 eV (2% of ωB97M-V's).", "of_which_eV": {"zero-point": -0.09, "spin–orbit": 0.01}, "dissociation_energy_of_LaCp2(SH)⁺_into_these_in_ωB97M-V_eV": 6.72}, {"dissociative attachment": "e⁻ + LaCp2(SH) → LaCp2⁻ + SH", "eV": {"ωB97M-V": 3.76, "PBE0-D3(BJ)": 3.5, "r²SCAN-D4": 3.4, "B2GP-PLYP-D3(BJ)": 3.67}, "agreement": "They agree on its sign, and span 0.36 eV (10% of ωB97M-V's).", "of_which_eV": {"zero-point": -0.11, "spin–orbit": -0.05}, "dissociation_energy_of_LaCp2(SH)⁻_into_these_in_ωB97M-V_eV": 4.26}, {"dissociative attachment": "e⁻ + LaCp2(SH) → LaCp2 + SH⁻", "eV": {"ωB97M-V": 1.88, "PBE0-D3(BJ)": 1.78, "r²SCAN-D4": 1.7, "B2GP-PLYP-D3(BJ)": 1.93}, "agreement": "They agree on its sign, and span 0.23 eV (12% of ωB97M-V's).", "of_which_eV": {"zero-point": -0.08, "spin–orbit": 0.01}, "dissociation_energy_of_LaCp2(SH)⁻_into_these_in_ωB97M-V_eV": 2.39}, {"ion pair": "e⁻ + LaCp2(SH) → LaCp2⁺ + SH⁻ + e⁻", "eV": {"ωB97M-V": 6.4, "PBE0-D3(BJ)": 6.4, "r²SCAN-D4": 6.42, "B2GP-PLYP-D3(BJ)": 6.53}, "agreement": "They agree on its sign, and span 0.13 eV (2% of ωB97M-V's).", "of_which_eV": {"zero-point": -0.04, "spin–orbit": 0.01}}]}], "notes": ["In ωB97M-V the lowest dissociative ionisation here is e⁻ + LaCp2(SH) → LaCp2⁺ + SH + 2 e⁻, at 8.67 eV. It's the lowest in the other methods too.", "In ωB97M-V the lowest dissociative attachment here is e⁻ + LaCp2(SH) → LaCp2 + SH⁻, at 1.88 eV. It's the lowest in the other methods too."]}, "structures": [{"species": "LaCp2(SH)", "spin": "singlet", "in_ωB97X-D3(BJ)": {"parts": [{"part": "La", "count": 1, "Hirshfeld_charge_e": 0.66}, {"part": "Cp", "count": 1, "distances_Å": {"La–C": [2.754, 2.77, 2.774, 2.781, 2.786]}, "Hirshfeld_charge_e": -0.15}, {"part": "Cp", "count": 1, "distances_Å": {"La–C": [2.766, 2.781, 2.786, 2.797, 2.798]}, "Hirshfeld_charge_e": -0.17}, {"part": "SH", "count": 1, "distances_Å": {"La–S": 2.727}, "Hirshfeld_charge_e": -0.34}], "angles_degrees": {"Cp–La–Cp": [133], "Cp–La–S": [108, 114]}, "zero_point_energy_eV": 4.812, "atoms_Å": "La 0.000 0.000 0.000; C 2.356 1.408 0.482; C 1.584 1.563 1.656; C 0.455 2.364 1.338; C 0.540 2.716 -0.033; C 1.709 2.120 -0.565; H 3.290 0.850 0.402; H 1.817 1.136 2.633; H -0.319 2.689 2.037; H -0.163 3.350 -0.576; H 2.074 2.227 -1.589; C -2.724 0.451 0.153; C -2.592 -0.950 0.338; C -2.176 -1.517 -0.889; C -2.056 -0.467 -1.838; C -2.403 0.747 -1.196; H -3.058 1.170 0.904; H -2.784 -1.497 1.263; H -2.001 -2.578 -1.079; H -1.791 -0.583 -2.892; H -2.435 1.734 -1.661; S 1.088 -2.120 1.325; H 0.075 -2.934 0.979"}}, {"species": "LaCp2(SH)⁺", "spin": "doublet", "⟨S²⟩_in_ωB97M-V": 0.76, "starts_relaxed": {"by the learned potential": 30, "by DFT": 3}, "in_ωB97X-D3(BJ)": {"parts": [{"part": "La", "count": 1, "Hirshfeld_charge_e": 0.79, "Hirshfeld_spin": 0.02}, {"part": "Cp", "count": 1, "distances_Å": {"La–C": [2.744, 2.756, 2.797, 2.824, 2.836]}, "Hirshfeld_charge_e": 0.15, "Hirshfeld_spin": 0.38}, {"part": "Cp", "count": 1, "distances_Å": {"La–C": [2.699, 2.699, 2.721, 2.738, 2.743]}, "Hirshfeld_charge_e": -0.01, "Hirshfeld_spin": 0.0}, {"part": "SH", "count": 1, "distances_Å": {"La–S": 2.798}, "Hirshfeld_charge_e": 0.07, "Hirshfeld_spin": 0.6}], "angles_degrees": {"Cp–La–Cp": [128], "Cp–La–S": [84, 102]}, "zero_point_energy_eV": 4.844, "atoms_Å": "La 0.000 0.000 0.000; C -0.532 0.651 -2.709; C -1.764 0.107 -2.203; C -2.260 1.014 -1.210; C -1.370 2.094 -1.127; C -0.299 1.868 -2.060; H 0.067 0.224 -3.516; H -2.354 -0.677 -2.679; H -3.202 0.908 -0.670; H -1.494 2.981 -0.502; H 0.527 2.556 -2.261; C -1.695 -0.635 2.003; C -0.518 -1.362 2.319; C 0.494 -0.433 2.663; C -0.062 0.874 2.576; C -1.414 0.748 2.174; H -2.662 -1.066 1.739; H -0.420 -2.449 2.321; H 1.505 -0.679 2.996; H 0.447 1.807 2.829; H -2.128 1.565 2.062; S -1.112 -2.324 -1.091; H -0.356 -2.450 -2.198"}}, {"species": "LaCp2(SH)⁻", "spin": "doublet", "⟨S²⟩_in_ωB97M-V": 0.75, "starts_relaxed": {"by the learned potential": 30, "by DFT": 3}, "in_ωB97X-D3(BJ)": {"parts": [{"part": "La", "count": 1, "Hirshfeld_charge_e": 0.25, "Hirshfeld_spin": 0.77}, {"part": "Cp", "count": 1, "distances_Å": {"La–C": [2.777, 2.79, 2.817, 2.83, 2.838]}, "Hirshfeld_charge_e": -0.41, "Hirshfeld_spin": 0.1}, {"part": "Cp", "count": 1, "distances_Å": {"La–C": [2.796, 2.81, 2.817, 2.832, 2.84]}, "Hirshfeld_charge_e": -0.43, "Hirshfeld_spin": 0.11}, {"part": "SH", "count": 1, "distances_Å": {"La–S": 2.8}, "Hirshfeld_charge_e": -0.41, "Hirshfeld_spin": 0.01}], "angles_degrees": {"Cp–La–Cp": [127], "Cp–La–S": [105, 109]}, "zero_point_energy_eV": 4.771, "atoms_Å": "La 0.000 0.000 0.000; C 1.519 1.624 1.729; C 0.296 2.308 1.515; C 0.284 2.770 0.171; C 1.495 2.362 -0.444; C 2.252 1.648 0.519; H 1.822 1.129 2.653; H -0.491 2.461 2.256; H -0.517 3.340 -0.303; H 1.790 2.555 -1.476; H 3.224 1.180 0.350; C -2.509 0.720 -1.040; C -2.716 0.565 0.356; C -2.614 -0.814 0.661; C -2.335 -1.509 -0.541; C -2.279 -0.563 -1.598; H -2.521 1.664 -1.590; H -2.915 1.367 1.069; H -2.698 -1.259 1.655; H -2.181 -2.586 -0.638; H -2.088 -0.783 -2.648; S 0.861 -1.912 1.856; H -0.030 -2.813 1.406"}}], "notes_on_the_results": {"doubts": ["The triplet of LaCp2⁻ lies too close to its singlet to be sure of its spin.", "In ωB97M-V, LaCp2⁻ is a mixture of spins (⟨S²⟩ is 0.59, against 0.00 for a pure singlet), and no energy is corrected for that."]}, "run_times": ["ωB97X-D3(BJ) relaxations of a neutral species, with its vibrations, and its single points in four functionals and with spin–orbit coupling, and its ions at that structure, its Hartree–Fock orbitals and its dipole in small fields, in PySCF, 2 runs (21 to 23 atoms): 1,819 to 1,890 s each on 16 vCPUs (AMD EPYC, Intel Xeon).", "search over the ions' shapes, conformers and spins, with the learned potential OrbMol-v2, 4 runs (10 to 23 atoms): 28 to 238 s each on 4 vCPUs (AMD EPYC).", "ωB97X-D3(BJ) relaxations of a cation, with its vibrations, and its single points in four functionals and with spin–orbit coupling, in PySCF, 2 runs (21 to 23 atoms): 877 to 1,979 s each on 16 vCPUs (AMD EPYC).", "ωB97X-D3(BJ) relaxations of an anion, with its vibrations, and its single points in four functionals and with spin–orbit coupling, in PySCF, 2 runs (21 to 23 atoms): 1,749 to 3,304 s each on 16 vCPUs (AMD EPYC).", "search over shapes, conformers and spins, with the learned potential OrbMol-v2 (13 atoms): 41 s on 4 vCPUs (AMD EPYC).", "ωB97X-D3(BJ) relaxations of a neutral species, with its vibrations, and its single points in four functionals and with spin–orbit coupling, and its ions at that structure, its Hartree–Fock orbitals and its dipole in small fields, in PySCF (13 atoms): 1,495 s on 8 vCPUs (AMD EPYC).", "ωB97X-D3(BJ) relaxations of a cation, with its vibrations, and its single points in four functionals and with spin–orbit coupling, in PySCF (13 atoms): 596 s on 8 vCPUs (AMD EPYC).", "ωB97X-D3(BJ) relaxations of an anion, with its vibrations, and its single points in four functionals and with spin–orbit coupling, in PySCF (13 atoms): 1,631 s on 8 vCPUs (AMD EPYC).", "ωB97X-D3(BJ) relaxations of a neutral species, with its vibrations, and its single points in four functionals and with spin–orbit coupling, and its ions at that structure, its Hartree–Fock orbitals and its dipole in small fields, in PySCF, 2 runs (2 to 10 atoms): 40 to 519 s each on 4 vCPUs (AMD EPYC).", "ωB97X-D3(BJ) relaxations of a cation, with its vibrations, and its single points in four functionals and with spin–orbit coupling, in PySCF, 2 runs (2 to 10 atoms): 25 to 537 s each on 4 vCPUs (AMD EPYC).", "ωB97X-D3(BJ) relaxations of an anion, with its vibrations, and its single points in four functionals and with spin–orbit coupling, in PySCF, 2 runs (2 to 10 atoms): 28 to 441 s each on 4 vCPUs (AMD EPYC)."]}